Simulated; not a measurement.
{"formula": "NaSn(AsO4)(CO3)", "space_group": "P2_1", "property": "Mössbauer parameters", "of": {"nucleus": "119Sn"}, "method": {"name": "r²SCAN", "program": "dft", "known_error": "In our tests its isomer shifts missed 27 measured ones by 0.12 mm/s on average, and its splittings were typically a quarter off, and too large for tin(II)."}, "notes": ["The parameters are for atoms at rest. Velocities are for the γ ray of 23.87 keV. The splitting has the sign of eQVzz, for the excited level's tabulated quadrupole moment Q of −132 mb (Stone, IAEA, INDC(NDS)-0833, 2021).", "The isomer shift is against CaSnO₃ or SnO₂, from the density at the nucleus by a straight line that is fitted to the measured shifts of 27 sites. How well it ranks similar crystals hasn't been tested.", "Spin–orbit coupling is left out, which can move the gradients at and beside Sn. In our tests it moved some heavy elements' by next to nothing, and Bi's in Bi₂Se₃ by over half.", "The remaining notes are on the crystal's structure and ground state.", "The gap in r²SCAN is typically 20 to 30% too narrow, by our tests."], "caution": "The crystal's structure or ground state is in some doubt; see the notes after the results.", "values": {"sites": {"Sn": {"isomer_shift_mm_per_s": 0.02, "quadrupole_splitting_mm_per_s": 0.44, "Vzz_1e21_V_per_m2": -4.92, "asymmetry": 0.74, "Vzz_axis": "at 47° to its shortest bond (to O)"}}}, "structure": {"cell": {"a": 5.186, "b": 6.693, "c": 9.128, "beta": 87.37}, "sites": [["Na", "2a", 0.121, 0, 0.3744], ["Sn", "2a", 0.2451, 0.2067, 0.8354], ["C", "2a", 0.3997, 0.2141, 0.5686], ["As", "2a", 0.2858, 0.709, 0.923], ["O", "2a", 0.1498, 0.2077, 0.6125], ["O", "2a", 0.1261, 0.7115, 0.0873], ["O", "2a", 0.2027, 0.5124, 0.8212], ["O", "2a", 0.2277, 0.9056, 0.8173], ["O", "2a", 0.4747, 0.1966, 0.44], ["O", "2a", 0.3978, 0.1989, 0.0364], ["O", "2a", 0.5518, 0.2351, 0.68]], "relaxed_in": "r²SCAN", "starting_structure": "a calculated one from the Materials Project"}, "ground_state": {"method": "r²SCAN", "program": "dft", "energy_above_hull_meV_per_atom": 56, "magnetic_order": "none"}, "notes_on_the_results": {"notes": ["By Löwdin's projections, Sn's valence shell holds 0.80 s and 1.37 p electrons, of which the p orbital along the axis of Vzz holds 0.46 electrons, and the two across it 0.46 each on average. These counts move charge from anions to cations, so they compare only between sites with like neighbours, and to about 0.03 electron. In our tests an imbalance of under 0.2 electron followed the gradient poorly. In a few test crystals an s electron was worth about +3.6 mm/s of shift, and a p electron −0.4.", "The remaining notes are on the crystal's structure and ground state.", "The crystal's relaxation moved far from the starting structure."]}, "run_times": {"this_property": ["r²SCAN single point with electric field gradients (22 atoms, 120 k-points): 16 s on 16 vCPUs (Intel Xeon).", "r²SCAN single point (22 atoms, 120 k-points): 23 s on 16 vCPUs (Intel Xeon).", "Together these used 10 vCPU-minutes."]}}